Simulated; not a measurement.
{"formula": "La2Al3", "space_group": "Cmce", "property": "relaxed structure and formation energy", "method": {"name": "r²SCAN", "program": "dft", "known_error": "On alloys and other crystals with few anions or none in our tests, it missed measured formation enthalpies by 0.05 eV per atom and volumes by 1.5% on average. Its competing phases and elements may have used one too. Put on one zero, their energies agreed within 0.13 meV per atom in nine of ten, but about one magnetic run in fifty ended in another state."}, "notes": ["A learned potential took the relaxation's first steps, and DFT finished it. No distortion of lower symmetry was looked for, except any that an order of spins or orbitals brings, so the crystal may be unstable against one.", "The hull is built from a list of measured and predicted phases of these elements, in the same method. Most of those were relaxed by a learned potential and then loosely by DFT, which in a few left the potential's cell as it was.", "The states at the Fermi level are averaged over about 0.1 eV.", "A label such as Al1 counts that element's sites, in the structure's order.", "The formation energy is relative to double hcp La and fcc Al.", "Our list of phases has no other structure of this formula, so none was compared."], "values": {"formation_energy_eV_per_atom": -0.471, "energy_above_hull_meV_per_atom": 40, "cohesive_energy_eV_per_atom": 4.2, "band_gap_eV": 0.0, "states_at_fermi_level_per_eV_per_atom": 0.69, "unenhanced_sommerfeld_coefficient_mJ_per_K2_per_mol_of_atoms": 1.62, "density_g_per_cm3": 4.64, "volume_Å3_per_atom": 25.67, "magnetic_order": "none", "dimensions_of_bonding": 3, "is_polar": false, "nearest_neighbours_Å": {"Al–Al": 2.7, "La–Al": 3.27}, "neighbours": {"La": "10 Al at 3.27 to 3.88 Å and 5 La (2 at 3.77, 1 at 3.80 and 2 at 3.87 Å)", "Al1": "4 Al at 2.70 Å and 8 La (4 at 3.41, 2 at 3.71 and 2 at 3.88 Å) [icosahedron]", "Al2": "4 Al (2 at 2.70 and 2 at 2.84 Å) and 6 La (2 at 3.27, 2 at 3.33 and 2 at 3.34 Å)"}, "lowest_mixture_of_other_formulas": [{"formula": "LaAl2", "space_group": "Fd-3m", "share_of_atoms": 0.6, "formation_energy_eV_per_atom": -0.541, "structure_is_from": "the Materials Project"}, {"formula": "LaAl", "space_group": "Cmcm", "share_of_atoms": 0.4, "formation_energy_eV_per_atom": -0.466, "structure_is_from": "the Materials Project"}], "energy_above_that_mixture_meV_per_atom": 40}, "structure": {"cell": {"a": 5.673, "b": 11.013, "c": 8.217}, "sites": [["La", "8f", 0, 0.156, 0.4008], ["Al", "4a", 0, 0, 0], ["Al", "8e", 0.25, 0.4054, 0.25]], "relaxed_in": "r²SCAN", "before_relaxation": {"source": "a calculated one from the Alexandria database", "space_group": "Cmce", "cell": {"a": 5.667, "b": 10.991, "c": 8.225}, "sites": [["La", "8f", 0, 0.1558, 0.4015], ["Al", "4a", 0, 0, 0], ["Al", "8e", 0.25, 0.4044, 0.25]]}}, "notes_on_the_results": {"notes": ["The relaxed crystal is itself among the listed phases, one from Alexandria.", "No lower state came from starting with parallel or opposed spins."]}, "run_times": {"relaxation_and_ground_state": ["The learned potential PET-MAD, first guess at the structure, which DFT may not use (10 atoms): 11 s on 4 vCPUs (AMD EPYC).", "r²SCAN single point, 8 runs (10 atoms): from 11 s (144 k-points, light settings) to 35 s (144 k-points, spin-polarised, light settings) on 4 vCPUs (AMD EPYC), summing to 3.0 min.", "r²SCAN single point, 3 runs (spin-polarised, light settings): from 12 s (10 atoms, 144 k-points) to 16 s (20 atoms, 72 k-points) on 16 vCPUs (AMD EPYC), summing to 40 s.", "r²SCAN relaxation (10 atoms, 160 k-points, 5 steps): 10 s on 16 vCPUs (AMD EPYC).", "r²SCAN single point with band energies (10 atoms, 192 k-points, bands at 148 k-points): 13 s on 16 vCPUs (AMD EPYC).", "Together these used 30 vCPU-minutes."]}}